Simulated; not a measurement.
{"formula": "NaAsI4", "space_group": "C2/c", "property": "relaxed structure and formation energy", "method": {"name": "r²SCAN+rVV10", "program": "dft", "known_error": "On layered crystals in our tests, it missed measured formation enthalpies by 0.08 eV per atom and volumes by 1.9% on average. Its competing phases and elements may have used any of our builds. Put on one zero, their energies agreed within 0.13 meV per atom in nine of ten, but about one magnetic run in fifty ended in another state."}, "notes": ["The values with spin–orbit coupling rest on a further run, with no atom moved. All the others leave it out.", "The hull is built from a list of measured and predicted phases of these elements, in the same method. Most of those were relaxed by a learned potential and then loosely by DFT, which in a few left the potential's cell as it was.", "A label such as I1 counts that element's sites, in the structure's order.", "The formation energy is relative to bcc Na, grey As and solid I₂.", "Our list of phases has no other structure of this formula, so none was compared.", "The gap of a halide in r²SCAN+rVV10 is typically 25 to 35% too narrow, by our tests.", "With spin–orbit coupling a gap in r²SCAN+rVV10 is usually too narrow, so it needn't be nearer the real one than the gap without."], "structure": {"cell": {"a": 8.661, "b": 16.782, "c": 7.311, "beta": 123.56}, "sites": [["Na", "4e", 0, 0.0738, 0.25], ["As", "4e", 0, 0.5833, 0.25], ["I", "8f", 0.213, 0.3083, 0.7277], ["I", "8f", 0.2359, 0.4388, 0.2215]], "relaxed_in": "r²SCAN+rVV10", "before_relaxation": {"source": "a calculated one from the Alexandria database", "space_group": "C2/c", "cell": {"a": 8.874, "b": 18.186, "c": 7.467, "beta": 123.26}, "sites": [["Na", "4e", 0, 0.0705, 0.25], ["As", "4e", 0, 0.576, 0.25], ["I", "8f", 0.214, 0.322, 0.7371], ["I", "8f", 0.2292, 0.4449, 0.2142]]}}, "values": {"formation_energy_eV_per_atom": -0.582, "energy_above_hull_meV_per_atom": 41, "cohesive_energy_eV_per_atom": 2.25, "band_gap_eV": 2.36, "gap_is_direct": false, "least_direct_gap_eV": 2.44, "density_g_per_cm3": 4.54, "volume_Å3_per_atom": 36.89, "magnetic_order": "none", "formation_energy_with_spin_orbit_eV_per_atom": -0.572, "band_gap_with_spin_orbit_eV": 2.15, "least_direct_gap_with_spin_orbit_eV": 2.21, "dimensions_of_bonding": 2, "is_polar": false, "nearest_neighbours_Å": {"As–I": 2.66, "Na–I": 3.11}, "neighbours": {"Na": "6 I (2 at 3.11, 2 at 3.14 and 2 at 3.23 Å) [NaI₆ octahedron, angles 82 to 101°]", "As": "6 I (2 at 2.66, 2 at 2.90 and 2 at 3.25 Å)", "I1": "1 As at 2.66 Å and 1 Na at 3.11 Å", "I2": "2 As at 2.90 and 3.25 Å and 2 Na at 3.14 and 3.23 Å"}, "lowest_mixture_of_other_formulas": [{"formula": "AsI3", "space_group": "R-3", "share_of_atoms": 0.667, "formation_energy_eV_per_atom": -0.198, "structure_is_from": "the Materials Project"}, {"formula": "NaI", "space_group": "Fm-3m", "share_of_atoms": 0.333, "formation_energy_eV_per_atom": -1.472, "structure_is_from": "the Materials Project"}], "energy_above_that_mixture_meV_per_atom": 41}, "notes_on_the_results": {"notes": ["DFT reaches this structure both by itself and after a learned potential has taken the relaxation's first steps. No distortion of lower symmetry was looked for, except any that an order of spins or orbitals brings, so the crystal may be unstable against one.", "Through its 6 I, Na shares edges with 2 Na and 4 As, and corners with 2 As. Through its 6 I, As shares edges with 4 Na and 2 As, and corners with 2 Na.", "The strongest bonds, judged by their lengths, form layers, and the shortest contact between those is I–I at 4.16 Å.", "No moments survive from a start with parallel spins.", "The band gap is indirect, from the zone-boundary point k = (0, 1, 0) to a point near k = (0.17, 0.99, 0.15). At their nearest, the two edges' k-points lie 0.26 Å⁻¹ apart. The least direct gap lies at a point near k = (0.15, 0.96, 0.19). Here k is in the reciprocal axes of the conventional cell."]}, "run_times": {"relaxation_and_ground_state": ["The learned potential PET-MAD, first guess at the structure, which DFT may not use (12 atoms): 16 s on 4 vCPUs (Intel Xeon).", "r²SCAN+rVV10 single point, 3 runs (12 atoms): from 14 s (16 k-points) to 39 s (3×3×3 k-mesh, spin-polarised) on 4 vCPUs (Intel Xeon), summing to 90 s.", "r²SCAN+rVV10 relaxation, 4 runs (12 atoms): from 6 s (16 k-points, 2 steps) to 15 s (3×3×3 k-mesh, 8 steps) on 16 vCPUs (Intel Xeon), summing to 46 s.", "r²SCAN+rVV10 single point with band energies, 3 runs (12 atoms, 24 k-points): from 16 s (bands at 70 k-points) to 22 s (bands at 65 k-points) on 16 vCPUs (Intel Xeon), summing to 54 s.", "r²SCAN+rVV10+SOC single point with band energies, 2 runs (12 atoms, 16 k-points): 20 s (with a search for the band edges over many further k-points) and 22 s (bands at 13 k-points) on 16 vCPUs (Intel Xeon).", "Together these used 45 vCPU-minutes."]}}